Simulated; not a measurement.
{"formula": "La2RuSi", "space_group": "R3m", "property": "band gap", "method": {"name": "HSE06, without phonons or spin–orbit coupling", "program": "dft", "known_error": "In our tests HSE06 closed several narrow gaps, of up to 0.3 eV, and an optical one of 0.75 eV. A zero can also be false where the real crystal has a lower symmetry."}, "caution": "The crystal's structure or ground state is in some doubt; see the notes after the results.", "structure": {"cell": {"a": 4.202, "c": 22.767}, "sites": [["La", "3a", 0, 0, 0], ["La", "3a", 0, 0, 0.1681], ["Ru", "3a", 0, 0, 0.4153], ["Si", "3a", 0, 0, 0.7512]], "relaxed_in": "r²SCAN+rVV10", "starting_structure": "a calculated one from the Alexandria database"}, "values": {"band_gap_eV": 0.0}, "ground_state": {"method": "r²SCAN+rVV10", "program": "dft", "energy_above_hull_meV_per_atom": 122, "band_gap_eV": 0.0, "magnetic_order": "ferromagnetic", "kind_of_order_is_decided_in_this_method": false}, "notes_on_the_results": {"notes": ["Neither spin has a gap at the Fermi level in HSE06.", "The remaining notes are on the crystal's structure and ground state.", "The magnetic order is undecided, since no order with opposed spins was tried. DFT often gives a metal weak moments that the real one lacks, so this one's may not be real."]}, "run_times": {"this_property": ["HSE06 single point with band energies (4 atoms, 196 k-points, bands at 6 k-points, spin-polarised): 1.7 min on 16 vCPUs (Intel Xeon)."]}}